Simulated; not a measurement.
{"fragment": "Cl", "formula": "Cl", "covered_by": "Al(CH3)*, 8 in the cell, or 5.7 a nm²", "face": "Al₃Ti(110)", "about": "Part of a network of reactions for the thermal atomic layer deposition of Al3Ti on itself. The slab was cut from the crystal at rev-vdW-DF2's lattice (a = 3.833, c = 8.610 Å), and is 8.1 Å thick, with its lowest 57% of atoms held and Al outermost. In rev-vdW-DF2 it had the lowest surface energy of 23 endings of 9 low-index faces that aren't polar, each in its smallest cell, at chemical potentials midway between those of the film's equilibria with its two neighbouring solids. In rev-vdW-DF2's tests of this slab with Cl, CO and an adatom, a finer k-mesh than the energies' moved an energy of adsorption by up to 0.03 eV (1.9%), a wider cell (where the site was the same) by 0.007 eV (0.5%), and more held layers by 0.07 eV (4.5%), where the percentages are of those energies' mean size.", "method": "Plane-wave PAW DFT in our DFT code. rev-vdW-DF2 made the structures and vibrations, from starts that learned potentials proposed, and r²SCAN+rVV10, optB88-vdW and RPBE are single points on those structures. optB88-vdW is close kin to rev-vdW-DF2, so their agreement shows little. RPBE has no dispersion, so it binds large fragments too weakly, to the slab and to each other. A star marks what is adsorbed. Energies are electronic, with no zero-point energy unless they say so. PET-MAD ran with D3 dispersion. The slab is Al66Ti18, with its lowest 48 atoms held, in a cell of 1.40 nm² by 25 Å, with a dipole correction. Its k-mesh is 2×2 shifted for structures and 3×3 shifted for energies, which are extrapolated from a Gaussian smearing of 0.2 eV. Each energy had a search for lower electronic states. rev-vdW-DF2's also tested for a magnet, and the other methods have spin only where it found one. In a bond or a structure the slab's atoms are marked (s) and the layer's (l), and z is from the slab's highest atom under the layer alone. Atoms count as bonded within 1.22 times the sum of their covalent radii plus 0.1 Å, and hollows of different stacking aren't told apart. Wavenumbers are with the slab held still, so by the reduced mass the stretch of a bond to one of its atoms is too low, by up to about half where that atom is much the lighter. The layer is held still too, so the stretch of a heavy atom's bond to one of its light atoms can be several times too low. The layer's copies are spectators, and whatever the equation names is added to them. Every structure has that same count, which stay whole on the slab but are arranged anew, and its energy is taken against the layer alone, as its own search arranged it, which needn't be the lowest way. What is added can squeeze the spectators into the rest of a small cell, which can cost more than on a wide face at this coverage. Only a metal atom that is added, bare or in a complex, may bond to spectators, and not if one of its ligands is their like. Any other bond to one counts as another species, and so as another step. Whether such a layer would form, or last at a process's temperature, isn't tested here.", "the_layer_alone_in_rev-vdW-DF2": {"copies_by_their_bonds": {"Al to 5 Al": 3, "Al to 4 Al and 1 Ti": 2, "Al to 2 Al": 2, "Al to 3 Al and 1 Ti": 1}, "contacts_of_bonding_length_between_copies": {"Al–Al": 6}}, "known_errors": ["Against 9 binding energies of H, O and small molecules on Ru, Rh and Ir, derived from measurements, the mean absolute error was 0.33 eV (29% of the mean size) in rev-vdW-DF2, 0.49 (43%) in r²SCAN+rVV10, 0.33 (29%) in optB88-vdW and 0.29 (25%) in RPBE. In rev-vdW-DF2, all of them were too strong. RPBE's error is mostly that of NH₃ and two alkanes, which it binds too weakly or not at all. In rev-vdW-DF2, 7 differences between them of over 0.2 eV (0.61 on average) were 25% off, and 100% had the right sign. So rev-vdW-DF2 missed our pass mark (0.2 eV and 25%, with differences under 50% off and 85% right in sign). Trends between faces are barely tested. No measured case had a halogen, a precursor or a large ligand, or was on Mo or a compound.", "That check is of clean faces. Among spectators only two values were checked, water's binding among O on Ru and CO's barrier to burning among O on Rh (with 0.44 of a layer, against the measured 0.5), and the mean absolute error was 0.18 eV (20% of the mean size) in rev-vdW-DF2, 0.33 (37%) in r²SCAN+rVV10, 0.18 (21%) in optB88-vdW and 0.27 (30%) in RPBE. These are too few for a pass.", "A lower arrangement may exist. A fragment that is no step's reactant has seldom had such a start.", "Of 161 random states and tops on covered faces, a search twice as long from another seed found one lower by over 0.1 eV for 29 (18%), by 1.12 eV at most, and only a higher one for 25. It found one for 1 of the 2 that had none.", "In 14 random cases with no spin in the narrower cells, VASP's r²SCAN+rVV10 gave the saddles' heights over their two ends within 0.008 eV of this program's on average (1.0% of their mean size), and 0.04 eV at worst."], "search": "The learned potential PET-MAD relaxed 62 starts, and then 32 changes to the lowest. Some were set aside, as it bonded to a spectator (30 starts). Another learned potential relaxed the lowest again. DFT relaxed 5 of the proposed structures.", "reaction": "Cl(g) → Cl*", "its_energy_eV": {"covered": {"rev-vdW-DF2": -3.75, "r²SCAN+rVV10": -3.65, "optB88-vdW": -3.82, "RPBE": -3.22, "range": "0.60 eV, 17% of their mean size (0.17 eV without RPBE)", "signs": "agree"}, "clean": {"rev-vdW-DF2": -3.7, "r²SCAN+rVV10": -3.74, "optB88-vdW": -3.7, "RPBE": -3.33}}, "rise_from_the_clean_face_eV": {"rev-vdW-DF2": -0.05, "r²SCAN+rVV10": 0.09, "optB88-vdW": -0.12, "RPBE": 0.12, "range": "0.24 eV, of values near zero (0.21 eV without RPBE)", "signs": "differ"}, "in_rev-vdW-DF2": {"bonded": "Cl to 2 Al", "bonded_on_the_clean_face": "Cl to 2 Al", "bonds_to_the_slab_Å": {"Cl1–Al(s)": [2.38, 2.45]}, "bader_charge_e": -0.86, "work_function_eV": {"the_layer_alone": 4.36, "with_it": 4.51}, "wavenumbers_cm-1": "71 104 214", "to_the_nearest_spectators_Å": ["Cl1–H(l) 3.09", "Cl1–H(l) 3.34", "Cl1–H(l) 3.46"], "structure_Å": "Cl1 0.00 0.00 1.83; Al(s) 1.43 0.02 -0.16; Al(s) -1.36 0.03 -0.12; H(l) -2.16 -1.86 3.03; H(l) 2.36 -2.01 3.05; H(l) 0.08 -2.95 3.66"}, "doubts": ["Some of these results are doubtful; see the notes after them."], "notes_on_the_results": {"doubts": ["In rev-vdW-DF2 2 of 5 starts of Cl* didn't stay as they were. The lowest of those bonded to a spectator, or changed or pushed off one, 0.47 eV below the given state, which may be short-lived."]}, "run_times": ["a search for a fragment's layers with the learned potential PET-MAD (194 atoms): 8,854 s on 16 vCPUs (AMD EPYC).", "anneals by molecular dynamics, and relaxations with a learned potential, and not DFT (124 atoms): 138 s on one shared H100.", "relaxations with a learned potential, and not DFT, 2 runs (124 to 125 atoms): 2 to 3 s each on one shared H100.", "rev-vdW-DF2 relaxation of a slab in our DFT code, 10 runs (124 to 125 atoms): 191 to 1,003 s each on 16 vCPUs (AMD EPYC, Intel Xeon).", "rev-vdW-DF2 single point on a slab in our DFT code, with a search for lower electronic states, 4 runs (124 to 125 atoms): 39 to 353 s each on 16 vCPUs (AMD EPYC, Intel Xeon).", "a search for a fragment's poses with the learned potential PET-MAD (85 atoms): 44 s on 16 vCPUs (AMD EPYC).", "a search for a fragment's poses among spectators with the learned potential PET-MAD (125 atoms): 475 s on 16 vCPUs (Intel Xeon).", "r²SCAN+rVV10 single point on a slab in our DFT code, with a search for lower electronic states, 2 runs (124 to 125 atoms): 127 to 256 s each on 16 vCPUs (AMD EPYC, Intel Xeon).", "optB88-vdW single point on a slab in our DFT code, with a search for lower electronic states, 2 runs (124 to 125 atoms): 47 s each on 16 vCPUs (AMD EPYC).", "RPBE single point on a slab in our DFT code, with a search for lower electronic states, 2 runs (124 to 125 atoms): 37 to 65 s each on 16 vCPUs (AMD EPYC, Intel Xeon).", "rev-vdW-DF2 force constants of an adsorbate by finite differences in our DFT code (125 atoms): 68 s on 16 vCPUs (AMD EPYC)."]}